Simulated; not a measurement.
{"material": "amorphous SiO₂/largely crystalline HfO₂ with an oxide layer of 75% Mg and 25% V", "family": "dipole layers between amorphous silica and largely crystalline hafnia", "design": {"dopant": "V", "codopant": "Mg", "share": 75}, "added_cations_1e14_per_cm2": {"Mg": 5.44, "V": 1.81}, "method": "Learned potentials made this structure. NEP89 quenched the two films, and PET-MAD relaxed them, and then, with every mass set to 25 u, melted the middle of the stack at 5000 K, held it at 3200 K for 4.5 ps, cooled it to 1400 K in 9 ps and then to 100 K, and relaxed it. r²SCAN at 500 eV (PAW, Γ point, dipole correction) then relaxed it for up to 12 steps, towards 0.12 eV/Å. Atoms tagged 0 stayed where the potentials put them, and those tagged 2 moved as one body. The undoped stacks' and crystalline oxides' values were calculated beforehand in the DFT code, with the same PAW files. A threshold shift is the vacuum step of a blank, which is the same stack with a layer of HfO₂, less this stack's.", "check_against_measurements": "This method missed its check: for six elements, differences between mean shifts were 0.32 V off, where 0.25 was allowed and predicting no change gives 0.44. That supports a large change's direction, and not its size. The other quantities are unchecked. No measured shift was compared for V.", "limits": "There is no silicon channel, gate metal or fixed charge, and the layer was put at the interface by hand. The potentials have no explicit long-range electrostatics. PET-MAD's energies favour large dipoles more than r²SCAN's do, so it probably exaggerates differences between layers. The slab's free faces can set its gap. The melt's height is fixed by an assumed volume for each oxide, which the added thickness mostly repeats.", "note": "This is one small glass. Its step scatters from glass to glass by 0.6 to 1.2 V, depending on the layer, so only the mean of many is a prediction. A state's shares are as the DFT code divides it among the atoms, and another division would give other shares.", "zero_of_the_shifts": "The blank only adds HfO₂ to HfO₂, which should shift nothing, yet its vacuum step lies 0.26 ± 0.05 V from that of the stack with no layer, for an unknown cause. So the zero of these shifts is unsure by about that much, and those from the blank were mostly more negative than the measured ones.", "threshold_shift_of_all_cells_V": {"mean": -0.298, "standard_error": 0.081, "cells": 127, "mean_from_the_stack_with_no_layer": -0.029}, "r2SCAN": {"vacuum_step_hafnia_less_silica_eV": -1.79, "slab_gap_eV": 2.938, "highest_filled_state_shares": {"O": 0.93, "Si": 0.07, "Hf": 0.0, "Mg": 0.0, "V": 0.0}, "lowest_empty_state_shares": {"O": 0.29, "Si": 0.0, "Hf": 0.07, "Mg": 0.01, "V": 0.64}, "threshold_shift_V": 0.408, "largest_force_left_eV_per_angstrom": 0.088, "dopants": {"Mg": {"effective_coordination_number": 4.36, "oxygen_bond_angstrom": 2.033, "share_of_its_oxygens_on_Si": 0.33, "share_of_its_oxygens_on_Hf": 0.62}, "V": {"effective_coordination_number": 3.9, "oxygen_bond_angstrom": 1.705, "share_of_its_oxygens_on_Si": 0.0, "share_of_its_oxygens_on_Hf": 0.62}}, "Si_O_Si_bridges": 44, "oxygens_on_one_Si": 7, "O_O_bonds": 0}, "structure_from_the_learned_potentials": {"cell_angstrom": [10.5, 10.5, 29.0], "elements": "O O O O O O O O Si O Si O O O Si O Si O O Si O Si O O Si Si Si O O O Si O O O Si O Si O O O Si O O O O O O O O Si Si Si Si O Si O O O O Si O O Si O Si O Si O O O Si Si Hf O O Hf Hf O O O O Hf O O O O O Hf O Hf O O O O Hf O O Hf O Hf O Hf O O O O O O Hf O O O O Hf Hf Hf O Hf O O Hf O O O Hf O Hf O O O Hf Hf O O Hf O Hf O O O Hf O Hf O O O O O Mg O Mg O Mg V O O O O V Mg Mg O Mg", "tags": "0010101011011011001010000001111001010101011010001010001011110011101010112121222212122121111211212112121222112222121121221121221221221121111212111111111111111111111", "positions_angstrom": [[5.346, 7.885, 5.72], [6.791, 5.822, 6.121], [5.006, 2.252, 12.819], [0.037, 2.566, 6.936], [8.793, 5.026, 12.406], [3.437, 4.273, 8.355], [8.984, 0.274, 10.655], [1.665, 0.792, 5.968], [3.761, 8.922, 11.492], [5.608, 2.506, 8.013], [1.586, 2.216, 6.73], [7.323, 5.101, 10.233], [10.148, 10.111, 13.016], [2.336, 8.826, 7.467], [6.587, 1.674, 8.817], [1.724, 3.389, 10.166], [7.77, 0.373, 6.569], [4.191, 5.452, 6.097], [6.915, 9.858, 11.952], [1.474, 7.513, 7.943], [7.495, 7.211, 12.09], [8.383, 5.905, 6.39], [7.542, 0.557, 8.164], [5.347, 9.317, 7.917], [9.937, 8.491, 6.18], [5.214, 8.133, 9.031], [2.143, 9.734, 6.106], [0.355, 3.632, 12.239], [5.013, 8.189, 12.24], [3.941, 8.542, 9.921], [10.33, 10.32, 11.475], [5.153, 6.782, 8.116], [8.458, 3.424, 8.256], [2.617, 2.334, 12.44], [2.932, 2.97, 9.17], [3.831, 0.029, 11.719], [5.375, 6.476, 6.519], [7.931, 1.527, 12.8], [8.534, 5.994, 8.015], [2.4, 8.189, 11.929], [9.028, 3.075, 6.758], [9.511, 2.325, 14.826], [9.862, 4.808, 10.024], [8.937, 9.77, 6.27], [0.541, 6.358, 11.78], [9.098, 7.178, 5.644], [3.725, 9.862, 5.664], [1.899, 6.135, 7.163], [0.243, 8.926, 10.736], [8.52, 4.809, 9.126], [6.498, 8.372, 11.601], [2.922, 4.879, 6.924], [5.168, 9.394, 6.288], [10.449, 7.977, 7.635], [7.674, 0.697, 11.464], [0.84, 8.941, 5.401], [6.492, 8.134, 9.994], [0.827, 1.081, 11.106], [6.739, 1.575, 10.42], [1.301, 2.559, 11.494], [6.382, 10.398, 5.855], [2.355, 1.893, 8.117], [1.177, 7.646, 10.993], [3.978, 2.228, 10.215], [7.439, 5.633, 11.781], [8.192, 1.866, 6.061], [3.978, 1.66, 11.746], [2.261, 3.598, 6.132], [1.627, 7.154, 9.513], [8.988, 4.465, 5.906], [10.214, 4.977, 11.608], [5.797, 5.281, 14.293], [3.914, 2.372, 23.174], [0.166, 5.787, 18.374], [2.625, 4.126, 23.544], [7.299, 7.951, 16.25], [1.249, 4.124, 22.074], [0.126, 9.375, 21.777], [7.906, 5.868, 21.583], [7.901, 9.369, 21.582], [0.992, 8.243, 15.619], [3.911, 9.372, 23.174], [6.62, 3.959, 14.876], [5.38, 5.873, 21.776], [5.065, 7.622, 23.595], [5.34, 5.004, 17.199], [2.653, 9.373, 21.591], [5.837, 5.936, 18.956], [6.557, 0.6, 19.949], [0.378, 6.469, 16.447], [2.523, 2.089, 18.509], [7.871, 7.621, 23.535], [3.933, 5.005, 19.378], [4.228, 5.023, 14.58], [1.248, 7.625, 22.075], [0.221, 4.892, 15.353], [2.62, 0.623, 23.545], [9.379, 9.455, 19.54], [1.707, 7.621, 19.993], [3.916, 5.872, 23.172], [5.039, 2.413, 18.488], [6.5, 4.124, 22.069], [0.442, 9.183, 18.199], [10.311, 7.625, 23.599], [5.067, 4.123, 23.596], [2.623, 7.626, 23.547], [9.052, 7.156, 16.282], [1.548, 3.992, 19.949], [9.159, 9.372, 23.166], [2.656, 5.876, 21.59], [0.129, 2.375, 21.778], [5.375, 9.375, 21.779], [6.534, 4.141, 19.954], [9.161, 2.374, 23.167], [3.871, 0.906, 17.352], [7.568, 2.361, 19.415], [5.062, 0.624, 23.598], [0.366, 2.313, 19.165], [7.869, 0.625, 23.531], [10.31, 0.624, 23.595], [9.057, 5.707, 19.643], [9.277, 3.63, 19.623], [7.872, 4.126, 23.544], [6.136, 7.657, 19.997], [6.492, 0.624, 22.066], [7.903, 2.382, 21.583], [5.786, 9.409, 18.909], [0.132, 5.876, 21.782], [10.314, 4.122, 23.597], [1.023, 0.536, 20.021], [1.246, 0.624, 22.073], [9.161, 5.872, 23.169], [0.186, 2.722, 17.278], [7.881, 9.228, 18.176], [6.495, 7.624, 22.065], [5.538, 7.642, 17.517], [2.078, 5.917, 19.169], [3.871, 9.984, 18.898], [9.929, 0.063, 16.13], [2.654, 2.37, 21.592], [5.9, 3.225, 16.661], [5.377, 2.375, 21.778], [3.64, 3.066, 19.764], [4.44, 2.194, 15.834], [9.15, 1.053, 19.194], [7.613, 9.633, 15.34], [6.201, 6.692, 14.97], [2.28, 0.007, 16.492], [4.223, 6.35, 16.279], [1.747, 2.666, 15.004], [7.808, 0.347, 16.912], [6.215, 5.011, 12.676], [3.522, 3.06, 14.239], [0.774, 9.664, 16.535], [2.454, 6.364, 17.237], [5.716, 0.039, 17.213], [7.703, 5.932, 18.319], [9.392, 7.609, 20.073], [0.261, 3.12, 15.571], [8.982, 0.407, 14.254], [6.761, 2.938, 13.19], [7.512, 2.296, 17.382], [2.165, 9.465, 19.594]]}, "structure_after_r2SCAN": {"cell_angstrom": [10.5, 10.5, 29.0], "elements": "O O O O O O O O Si O Si O O O Si O Si O O Si O Si O O Si Si Si O O O Si O O O Si O Si O O O Si O O O O O O O O Si Si Si Si O Si O O O O Si O O Si O Si O Si O O O Si Si Hf O O Hf Hf O O O O Hf O O O O O Hf O Hf O O O O Hf O O Hf O Hf O Hf O O O O O O Hf O O O O Hf Hf Hf O Hf O O Hf O O O Hf O Hf O O O Hf Hf O O Hf O Hf O O O Hf O Hf O O O O O Mg O Mg O Mg V O O O O V Mg Mg O Mg", "tags": "0010101011011011001010000001111001010101011010001010001011110011101010112121222212122121111211212112121222112222121121221121221221221121111212111111111111111111111", "positions_angstrom": [[5.346, 7.885, 5.72], [6.791, 5.822, 6.121], [4.976, 2.203, 12.833], [0.037, 2.566, 6.936], [8.78, 5.007, 12.406], [3.437, 4.273, 8.355], [8.974, 0.28, 10.642], [1.665, 0.792, 5.968], [3.745, 8.909, 11.484], [5.576, 2.47, 8.026], [1.586, 2.216, 6.73], [7.317, 5.078, 10.233], [10.128, 10.102, 12.998], [2.336, 8.826, 7.467], [6.552, 1.632, 8.825], [1.72, 3.396, 10.158], [7.77, 0.373, 6.569], [4.191, 5.452, 6.097], [6.95, 9.805, 11.982], [1.474, 7.513, 7.943], [7.456, 7.165, 12.111], [8.383, 5.905, 6.39], [7.542, 0.557, 8.164], [5.347, 9.317, 7.917], [9.937, 8.491, 6.18], [5.214, 8.133, 9.031], [2.143, 9.734, 6.106], [0.365, 3.655, 12.24], [4.994, 8.183, 12.241], [3.937, 8.533, 9.917], [10.32, 10.327, 11.461], [5.153, 6.782, 8.116], [8.458, 3.424, 8.256], [2.596, 2.325, 12.431], [2.932, 2.97, 9.17], [3.801, 0.014, 11.708], [5.375, 6.476, 6.519], [7.907, 1.497, 12.794], [8.534, 5.994, 8.015], [2.388, 8.173, 11.922], [9.028, 3.075, 6.758], [9.439, 2.26, 14.823], [9.858, 4.806, 10.024], [8.937, 9.77, 6.27], [0.501, 6.379, 11.769], [9.098, 7.178, 5.644], [3.725, 9.862, 5.664], [1.899, 6.135, 7.163], [0.246, 8.944, 10.713], [8.52, 4.809, 9.126], [6.485, 8.339, 11.613], [2.922, 4.879, 6.924], [5.168, 9.394, 6.288], [10.449, 7.977, 7.635], [7.661, 0.658, 11.463], [0.84, 8.941, 5.401], [6.485, 8.129, 10.003], [0.804, 1.097, 11.102], [6.689, 1.502, 10.426], [1.288, 2.571, 11.482], [6.382, 10.398, 5.855], [2.355, 1.893, 8.117], [1.159, 7.652, 10.983], [3.963, 2.224, 10.223], [7.416, 5.592, 11.787], [8.192, 1.866, 6.061], [3.953, 1.64, 11.743], [2.261, 3.598, 6.132], [1.621, 7.151, 9.512], [8.988, 4.465, 5.906], [10.199, 4.986, 11.607], [5.748, 5.208, 14.288], [3.84, 2.262, 23.164], [0.077, 5.698, 18.372], [2.551, 4.015, 23.534], [7.228, 7.872, 16.255], [1.174, 4.014, 22.064], [0.052, 9.264, 21.768], [7.832, 5.757, 21.574], [7.826, 9.259, 21.573], [0.921, 8.156, 15.615], [3.836, 9.262, 23.165], [6.562, 3.887, 14.879], [5.305, 5.763, 21.766], [4.99, 7.512, 23.585], [5.252, 4.914, 17.186], [2.578, 9.262, 21.582], [5.744, 5.836, 18.946], [6.497, 0.49, 19.941], [0.297, 6.389, 16.449], [2.451, 1.989, 18.513], [7.796, 7.511, 23.526], [3.851, 4.901, 19.361], [4.178, 4.942, 14.56], [1.173, 7.515, 22.066], [0.163, 4.806, 15.358], [2.545, 0.512, 23.536], [9.277, 9.336, 19.541], [1.637, 7.518, 19.976], [3.842, 5.762, 23.162], [4.964, 2.319, 18.481], [6.425, 4.014, 22.059], [0.337, 9.072, 18.188], [10.237, 7.515, 23.589], [4.992, 4.013, 23.587], [2.548, 7.515, 23.537], [8.973, 7.065, 16.29], [1.472, 3.885, 19.94], [9.085, 9.262, 23.157], [2.582, 5.766, 21.581], [0.054, 2.264, 21.768], [5.301, 9.264, 21.769], [6.462, 4.039, 19.941], [9.087, 2.263, 23.158], [3.813, 0.814, 17.355], [7.498, 2.256, 19.404], [4.988, 0.514, 23.589], [0.292, 2.206, 19.148], [7.795, 0.515, 23.522], [10.235, 0.513, 23.586], [8.968, 5.596, 19.629], [9.209, 3.522, 19.624], [7.798, 4.016, 23.535], [6.042, 7.55, 19.995], [6.418, 0.514, 22.057], [7.828, 2.271, 21.574], [5.704, 9.302, 18.907], [0.057, 5.765, 21.773], [10.239, 4.012, 23.588], [0.952, 0.427, 20.013], [1.171, 0.514, 22.064], [9.086, 5.761, 23.16], [0.12, 2.661, 17.271], [7.8, 9.113, 18.174], [6.421, 7.514, 22.056], [5.453, 7.549, 17.522], [1.99, 5.815, 19.152], [3.803, 9.904, 18.916], [9.879, -0.003, 16.113], [2.58, 2.26, 21.582], [5.824, 3.142, 16.65], [5.302, 2.264, 21.768], [3.56, 2.967, 19.756], [4.376, 2.102, 15.831], [9.078, 0.947, 19.151], [7.568, 9.548, 15.343], [6.147, 6.616, 14.963], [2.202, -0.096, 16.543], [4.144, 6.271, 16.27], [1.688, 2.566, 14.993], [7.75, 0.253, 16.92], [6.196, 4.953, 12.676], [3.464, 2.984, 14.24], [0.696, 9.569, 16.538], [2.376, 6.271, 17.239], [5.651, -0.07, 17.212], [7.613, 5.839, 18.316], [9.321, 7.498, 20.079], [0.203, 3.037, 15.557], [8.94, 0.331, 14.253], [6.728, 2.894, 13.183], [7.424, 2.202, 17.374], [2.088, 9.363, 19.577]]}, "run_times": ["melt and quench of 2 cells with the learned potential PET-MAD, 64 runs (163 atoms): 3,228 to 6,364 s each on 4 vCPUs (AMD EPYC, Intel Xeon).", "r²SCAN relaxation, 128 runs (163 atoms): 107 to 753 s each on 16 vCPUs (AMD EPYC, Intel Xeon).", "HSE06 single point, 4 runs (163 atoms): 547 to 902 s each on 16 vCPUs (AMD EPYC, Intel Xeon)."]}